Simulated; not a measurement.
{"formula": "NbV3(PO4)6", "space_group": "P1", "property": "orbital make-up of the electronic states", "method": {"name": "r²SCAN+U (U = 1 eV on V), with Löwdin's projections of the states", "program": "our DFT code", "known_error": "In our tests on eleven compounds of Cr to Ni, VASP's U, which acts on other orbitals than our DFT code's, gave the d states 1 to 9 points more of the valence edge, in one made the lowest empty state another band's, and moved the d states' centre up by up to 0.4 eV and the anion's p down by up to 0.6 in the five where those were compared, while another choice of orbitals often changes a share by 10 to 60% of itself."}, "notes": ["Our DFT code projects the states on free atoms' orbitals, made orthogonal by Löwdin's method, and our own script averages over energy, so counts and shares are approximate.", "A shell's centre is the mean energy of the middle 80% of its filled states, over all its element's atoms, and its marks are the means around their 10% and 90% points. Its count includes its share of the bonds, so a formally empty shell has one too.", "What a shell has below the lowest energy that is counted, as in the 2s bands of N, O and F, is left out, so its count can be short.", "Energies are from the valence-band top, and states are counted down to −12 eV. A shell may have gaps between its marks, so its centre is a mean and needn't be a level. Weight in a distant band can pull a mark far out, and the centre too.", "The U lowers the filled states of the shell that it acts on and raises the empty ones, so these figures depend on its size.", "The shares of the highest filled and the lowest empty state are means over any states that are degenerate with them. Those within 0.3 eV can differ, since a flatter band nearby can outweigh that state.", "The rest of the states lies in shells that aren't named, such as most elements' outer s, or in no orbital, as between the atoms. Most metals' empty p shells aren't projected on, so their neighbours' counts and shares take in part of that weight.", "The remaining notes are on the crystal's structure and ground state.", "r²SCAN+U can choose the wrong magnetic order, or give one to a crystal that really has none.", "A U can give moments to a compound with one d electron that really has none, as it does the metal SrVO₃, and VO₂, whose ions really pair.", "With a U, an order of the d orbitals can distort a crystal far more than it really does."], "caution": "The crystal's structure or ground state is in some doubt; see the notes after the results.", "values": {"filled_shells": {"Nb 4d": {"electrons_per_atom": 2.5, "centre_eV": -5.75, "lower_mark_eV": -9.5, "upper_mark_eV": -2.9}, "V 3d": {"electrons_per_atom": 2.9, "centre_eV": -4.41, "lower_mark_eV": -8.2, "upper_mark_eV": -0.4}, "P 3p": {"electrons_per_atom": 1.0, "centre_eV": -6.28, "lower_mark_eV": -7.8, "upper_mark_eV": -3.2}, "O 2p": {"electrons_per_atom": 5.0, "centre_eV": -4.05, "lower_mark_eV": -7.8, "upper_mark_eV": -1.6}}, "shares_within_0.3_eV_of_the_valence_band_top_percent": {"V 3d": 62, "O 2p": 33, "P 3p": 2, "the rest": 3}, "shares_within_0.3_eV_of_the_conduction_band_bottom_percent": {"V 3d": 71, "O 2p": 24, "P 3p": 2, "the rest": 3}, "shares_of_the_highest_filled_state_percent": {"V 3d": 60, "O 2p": 35, "P 3p": 2, "Nb 4d": 1, "the rest": 3}, "shares_of_the_lowest_empty_state_percent": {"V 3d": 69, "O 2p": 25, "P 3p": 2, "the rest": 3}, "other_spins_edge_below_the_valence_band_top_eV": 1.08, "other_spins_edge_above_the_conduction_band_bottom_eV": 0.22, "top_and_bottom_have_opposite_spins": false}, "structure": {"cell": {"a": 8.431, "b": 8.467, "c": 8.698, "alpha": 118.77, "beta": 90.26, "gamma": 119.86}, "sites": [["Nb", "1a", 0, 0, 0], ["V", "1a", 0.2871, 0.5741, 0.8497], ["V", "1a", 0.5023, 0.0022, 0.504], ["V", "1a", 0.7819, 0.5666, 0.3439], ["P", "1a", 0.1068, 0.7711, 0.1716], ["P", "1a", 0.1768, 0.781, 0.6687], ["P", "1a", 0.4021, 0.5152, 0.1784], ["P", "1a", 0.6079, 0.4958, 0.6716], ["P", "1a", 0.6605, 0.0643, 0.1696], ["P", "1a", 0.8912, 0.0624, 0.6614], ["O", "1a", 0.0106, 0.6659, 0.4996], ["O", "1a", 0.08, 0.2655, 0.7061], ["O", "1a", 0.1037, 0.9426, 0.1526], ["O", "1a", 0.1394, 0.6296, 0.0002], ["O", "1a", 0.1577, 0.9382, 0.8425], ["O", "1a", 0.1769, 0.6101, 0.6837], ["O", "1a", 0.2063, 0.3116, 0.1403], ["O", "1a", 0.2712, 0.8998, 0.3478], ["O", "1a", 0.3688, 0.9276, 0.6501], ["O", "1a", 0.4001, 0.5419, 0.0197], ["O", "1a", 0.4396, 0.7124, 0.3612], ["O", "1a", 0.4425, 0.5223, 0.7123], ["O", "1a", 0.4846, 0.8854, 0.9974], ["O", "1a", 0.5521, 0.2769, 0.6412], ["O", "1a", 0.5562, 0.474, 0.198], ["O", "1a", 0.6251, 0.0598, 0.341], ["O", "1a", 0.6387, 0.4961, 0.5018], ["O", "1a", 0.7254, 0.0932, 0.6458], ["O", "1a", 0.7275, 0.2827, 0.2019], ["O", "1a", 0.7914, 0.6783, 0.8405], ["O", "1a", 0.8294, 0.0369, 0.1398], ["O", "1a", 0.8486, 0.8641, 0.4802], ["O", "1a", 0.8898, 0.0292, 0.8216], ["O", "1a", 0.9148, 0.6223, 0.1797]], "relaxed_in": "r²SCAN+U (U = 1 eV on V)", "starting_structure": "a calculated one from the Materials Project"}, "ground_state": {"method": "r²SCAN+U", "program": "our DFT code", "energy_above_hull_meV_per_atom": 14, "magnetic_order": "ferromagnetic", "kind_of_order_is_decided_in_this_method": false}, "notes_on_the_results": {"notes": ["The remaining notes are on the crystal's structure and ground state.", "The crystal's relaxation began in space group R3 with 34 atoms in the primitive cell, and didn't keep that symmetry.", "The magnetic order is undecided, since the lowest states are too close to rank with confidence.", "The gap depends on the order: in r²SCAN+U and on the same k-points, another state, with opposed spins and no net moment, has a gap that is 0.06 eV wider.", "The electrons with a U may settle in several states, and this is the lowest that a search found in this cell."]}, "run_times": {"this_property": ["Our DFT code, r²SCAN+U single point with density of states (68 atoms, 48 k-points, 245-point k-mesh for the density of states, spin-polarised): 37 min on 16 vCPUs (AMD EPYC)."]}}